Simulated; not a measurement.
{"formula": "K3EuGe3O8(OH)2", "space_group": "Pnma", "property": "refractive index and optical absorption", "method": {"name": "r²SCAN by independent particles, moved to HSE06's gap, without excitons, local fields, phonons or spin–orbit coupling", "program": "dft", "known_error": "We have no test on magnets, and in our tests on 54 other crystals with direct gaps over 1.2 eV, it missed the refractive index measured below the gap by 3% on average."}, "notes": ["Spin–orbit coupling, which is left out, splits a partly filled f shell, and may change the gap and this spectrum markedly.", "The onsets share the error of HSE06's gap. We have no test on trivalent europium, whose empty 4f level may set the gap, and in our tests on three chalcogenides of divalent europium, whose gaps start from 4f levels, HSE06 was 1 to 1.5 eV narrower than the measured gap.", "Coordinates of k are in the reciprocal axes of the conventional cell.", "The remaining notes are on the crystal's structure and ground state.", "r²SCAN puts Eu's filled 4f levels too high, which narrows the gap of a compound of divalent Eu or closes it, and its volume can be 5% too small. It also binds trivalent Eu too weakly, by about 0.6 eV for each Eu atom beyond its usual error, in our test against measurement.", "Beside the open 4f shell of trivalent Ce, Eu or Yb, the gap in r²SCAN usually opens at the 4f levels, and was 4 to 8 times too narrow in our tests on five oxides.", "r²SCAN can choose the wrong magnetic order, or give one to a crystal that really has none."], "caution": "Some of these results are doubtful; see the notes after them.", "values": {"refractive_index_at_long_wavelengths": 1.57, "electronic_permittivity": 2.48, "refractive_index_at_589_nm": 1.59, "refractive_index_at_589_nm_by_polarisation": {"along a": 1.61, "along b": 1.56, "along c": 1.59}, "birefringence_at_long_wavelengths": 0.045, "birefringence_at_589_nm": 0.049, "abbe_number": 62, "onset_of_direct_absorption_at_1_per_μm_eV": 4.25, "onset_above_band_gap_eV": 0.12, "onset_of_direct_absorption_at_10_per_μm_eV": 4.3, "direct_absorption_at_589_nm_per_μm": 0, "efficiency_of_an_ideal_solar_cell_0.5_μm_thick_by_direct_absorption_percent": 0.0}, "structure": {"cell": {"a": 13.729, "b": 13.684, "c": 6.09}, "sites": [["K", "4c", 0.1287, 0.25, 0.0744], ["K", "8d", 0.1321, 0.0187, 0.4129], ["Eu", "4c", 0.4567, 0.25, 0.9176], ["Ge", "4c", 0.2453, 0.25, 0.5806], ["Ge", "8d", 0.0989, 0.5974, 0.9112], ["O", "4c", 0.1206, 0.25, 0.5697], ["O", "4c", 0.2953, 0.25, 0.839], ["O", "8d", 0.0329, 0.6282, 0.1443], ["O", "8d", 0.0386, 0.6234, 0.6699], ["O", "8d", 0.1318, 0.0296, 0.9161], ["O", "8d", 0.2184, 0.6475, 0.9178], ["H", "8d", 0.0719, 0.0687, 0.8844]], "relaxed_in": "r²SCAN", "starting_structure": "a measured one from the Crystallography Open Database"}, "ground_state": {"method": "r²SCAN", "program": "dft", "energy_above_hull_meV_per_atom": 0, "magnetic_order": "ferromagnetic", "kind_of_order_is_decided_in_this_method": false}, "notes_on_the_results": {"notes": ["Every transition is moved up by 3.36 eV, which makes the least direct gap 4.14 eV, as in HSE06. That is also its band gap, to within 0.02 eV.", "The transition across r²SCAN's least direct gap, at the zone-boundary point k = (0, 0, 0.5), is forbidden or nearly so: its Kane energy 2|p|²/m is under 0.01 eV. No transition at that point up to 3.0 eV higher has a mean Kane energy of 1 eV.", "Some polarisation reaches 1 per μm at 4.21 eV, but from 4.40 to 4.92 eV none does, and only at 4.99 eV do they all. By axis, it is first reached at 4.25 eV along a, 4.99 eV along b and 4.21 eV along c. In between, the strongest absorption falls back to 0.01 per μm, at 4.49 eV.", "Up to 11 eV, the mean ε₂, smoothed by 0.1 eV, has peaks of 0.30 at 4.3 eV and 0.30 at 5.3 eV.", "The shift exceeds the gap that it corrects, so the strength of the absorption near the edge is uncertain. Where that absorption is strong, the index is uncertain too, even at long wavelengths. In a magnet one shift for all transitions is crude, and those within an ion's own shell, which colour many such crystals, are missing. r²SCAN misplaces the f levels of Eu, so the transitions from or to them are unreliable.", "A weaker band lies below the main absorption, and the onset at 1 per μm may be either's.", "The remaining notes are on the crystal's structure and ground state.", "Its Eu has a moment of about 6 μB, which marks it as trivalent, or nearly so. The real trivalent ion has no moment in its ground state, since its orbital moment, which is left out here, cancels its spin. r²SCAN also puts its one empty majority-spin 4f level at or just above the Fermi level, which closes any real gap or makes it far too narrow.", "The magnetic order is undecided, since the lowest states are too close to rank with confidence."]}, "run_times": {"this_property": ["HSE06 single point (76 atoms, 4 k-points, spin-polarised): 2.2 min on 32 vCPUs (Intel Xeon).", "r²SCAN single point with independent-particle optics (76 atoms, 32 k-points, 593 bands, k·p interpolation between the k-points, spin-polarised): 11 min on 16 vCPUs (Intel Xeon).", "r²SCAN single point with independent-particle optics (76 atoms, 32 k-points, 1 k-point for the optics, 146 empty bands, spin-polarised): 4.4 min on 16 vCPUs (AMD EPYC).", "Together these used 5.3 vCPU-hours."]}}